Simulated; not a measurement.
{"material": "amorphous Si₆₄Mg₃₆ oxide", "family": "silicate glasses and oxynitrides", "design": {"base": "Si", "second": "Mg", "second_percent": 36, "third": null, "third_percent": 0, "fourth": null, "fourth_percent": 0, "nitrogen": 0}, "nominal_atomic_percent": {"Mg": 13.64, "O": 62.12, "Si": 24.24}, "method": "One cell of this glass, which learned potentials quenched from the melt and DFT then relaxed. One cell's values scatter about the glass's. Springs kept the hot anions from pairing. So fast a quench leaves more disorder than a real glass has, and the composition may really crystallise or unmix. VASP then calculated the cells in r²SCAN+rVV10 at one k-point, without spin. A cell counts as relaxed if no force is over 0.15 eV/Å. A learned potential proposes how the ions follow a strain or a field, and directions in which it slides are pinned. That can leave one cell's modulus a fifth too high. The moduli are Voigt's averages, an upper bound. Neighbours are counted within 1.32 times the cation's usual distance to its three nearest anions, and their means are over the cations. The mean bond length averages each kind of bond's median. The formation energy is from the elements' crystals and molecules, whose runs had their own cutoff and k-meshes, with no correction. The electrons' responses are plain r²SCAN's. The spectrum is of independent electrons on a finer mesh, with the empty bands raised by HSE06's shift. Tauc's line is fitted where α is 30,000 to 200,000 per cm, and no gap is given where it ends well below the cells' lowest transitions. The index is at 633 nm, from ε∞ in a finite field, with that spectrum's dispersion.", "check_against_measurements": {"summary": "Against measurements on dense films and bulk glasses of oxides and oxynitrides, this method's mean error, and its root-mean-square error in a change, were: density 1% low and 5% (45 cases); Young's modulus 18% low and 21% (29 cases); index 1% high and 3% (34 cases); dielectric constant κ 3% low and 37% (76 cases); Tauc gap 13% low and 23% (31 cases, and 1 with no value). Over amorphous materials of all sorts, they were 1% high and 2% for 50 bond lengths, and 1% high and 13% for 53 coordination numbers. No formation energy or thermal conductivity was compared.", "properties": {"density": {"bar": "met", "least_change_taken_as_resolved": "12%"}, "Young's modulus": {"bar": "missed, with an error in a change of 21% (23% among films), against a bar of 11% and 64% for predicting no change", "least_change_taken_as_resolved": "26%"}, "refractive index": {"bar": "missed, with an error in a change of 4.1% among films, against a bar of 3.5% and 19% for predicting no change", "least_change_taken_as_resolved": "7%"}, "dielectric constant κ": {"bar": "missed, with an error in a change of 37% (45% among films), against a bar of 15% and 90% for predicting no change", "least_change_taken_as_resolved": "57%"}, "Tauc gap": {"bar": "missed, with an error in a change of 23%, against a bar of 9% and 39% for predicting no change", "least_change_taken_as_resolved": "26%"}, "mean bond length": {"bar": "missed, with an error in a change of 2.7% among films, against a bar of 2% and 22% for predicting no change", "least_change_taken_as_resolved": "4%"}, "mean coordination number": {"bar": "missed, with an error in a change of 13% (15% among films), against a bar of 10% and 69% for predicting no change", "least_change_taken_as_resolved": "17%"}}}, "atoms_in_the_cell": {"Mg": 14, "O": 62, "Si": 24}, "density_g_per_cm3": 2.59, "youngs_modulus_gpa": 84.715, "mean_coordination": 4.263, "mean_bond_length_angstrom": 1.797, "formation_energy_ev_per_atom": -2.985, "static_dielectric_constant": 5.937, "refractive_index": 1.549, "tauc_gap_ev": 6.174, "bulk_modulus_gpa": 55.331, "shear_modulus_gpa": 34.027, "electronic_dielectric_constant": 2.368, "hse06_gap_between_levels_at_gamma_ev": 5.661, "failures": [], "structure_from_the_learned_potential": {"cubic_cell_side_angstrom": 10.892, "positions_angstrom": {"Mg": [[4.187, 2.25, 4.597], [5.256, 4.72, 4.597], [2.147, 6.369, 4.161], [7.936, 2.59, 7.956], [5.971, 0.649, 0.708], [6.058, 0.805, 6.73], [0.723, 1.28, 1.022], [8.996, 10.889, 6.767], [8.299, 5.533, 6.611], [6.191, 9.482, 8.658], [10.272, 7.694, 6.262], [2.463, 2.918, 6.821], [2.047, 3.886, 9.59], [6.075, 3.208, 2.224]], "O": [[3.266, 8.656, 4.236], [8.733, 0.897, 8.467], [5.572, 5.196, 7.763], [4.319, 0.707, 5.704], [8.602, 7.863, 2.274], [0.476, 7.954, 9.356], [5.903, 5.411, 10.351], [6.291, 5.125, 2.079], [4.079, 3.669, 3.111], [6.033, 7.636, 8.754], [4.777, 10.457, 7.843], [10.378, 5.056, 9.331], [7.289, 2.112, 1.203], [10.85, 7.385, 1.006], [0.321, 3.819, 3.741], [2.351, 8.434, 0.266], [6.14, 2.582, 4.071], [1.115, 7.671, 5.261], [1.903, 10.72, 1.409], [9.388, 9.608, 9.875], [10.188, 9.28, 7.368], [9.657, 5.584, 2.73], [8.749, 5.986, 0.328], [8.411, 3.524, 10.159], [7.094, 4.482, 5.475], [2.146, 2.294, 4.897], [5.983, 2.523, 7.914], [9.804, 3.243, 1.499], [4.106, 6.29, 4.584], [5.427, 8.113, 3.08], [5.647, 8.197, 5.627], [2.459, 9.736, 6.433], [1.84, 6.001, 10.628], [9.387, 1.116, 0.085], [2.563, 1.051, 7.754], [6.275, 7.615, 0.754], [9.942, 0.31, 5.238], [1.047, 9.99, 4.088], [0.16, 1.327, 3.102], [3.19, 10.752, 10.033], [9.24, 3.783, 7.332], [7.239, 9.892, 6.852], [3.087, 4.076, 0.597], [1.092, 3.898, 7.737], [2.015, 2.449, 2.19], [4.554, 9.775, 1.063], [4.627, 1.979, 1.286], [10.344, 5.895, 6.775], [4.312, 3.61, 6.066], [7.002, 10.731, 10.111], [8.666, 3.244, 3.838], [1.894, 5.783, 2.404], [6.958, 9.893, 1.926], [0.762, 10.596, 9.145], [7.887, 5.718, 8.727], [7.705, 9.308, 4.352], [4.132, 6.397, 1.154], [1.515, 1.992, 10.136], [9.568, 10.225, 2.751], [3.578, 3.561, 8.492], [7.689, 1.81, 6.033], [8.231, 7.457, 6.084]], "Si": [[8.675, 2.524, 0.558], [10.563, 4.614, 7.708], [2.933, 9.933, 0.539], [10.669, 9.347, 8.882], [5.716, 6.07, 0.935], [1.213, 2.471, 3.636], [3.55, 10.848, 6.913], [1.111, 7.477, 10.759], [5.726, 8.8, 1.677], [8.866, 5.095, 9.886], [3.49, 2.99, 1.768], [8.584, 0.125, 9.865], [8.24, 9.327, 2.844], [1.921, 9.063, 5.057], [4.909, 3.701, 7.622], [9.789, 3.996, 2.981], [6.246, 6.107, 8.919], [10.585, 10.855, 3.883], [4.63, 7.8, 4.44], [9.487, 6.717, 1.578], [2.014, 0.715, 9.287], [2.737, 5.623, 1.096], [7.211, 8.657, 5.772], [7.464, 2.981, 4.936]]}}, "structure_relaxed_by_dft": {"cubic_cell_side_angstrom": 10.876, "positions_angstrom": {"Mg": [[4.182, 2.224, 4.581], [5.237, 4.708, 4.61], [2.128, 6.311, 4.168], [7.931, 2.583, 7.949], [5.965, 0.653, 0.727], [6.048, 0.784, 6.731], [0.723, 1.285, 1.013], [8.977, 0.019, 6.741], [8.298, 5.516, 6.581], [6.18, 9.468, 8.671], [10.262, 7.681, 6.249], [2.459, 2.904, 6.808], [2.051, 3.881, 9.577], [6.067, 3.209, 2.228]], "O": [[3.284, 8.684, 4.23], [8.721, 0.893, 8.46], [5.559, 5.179, 7.736], [4.314, 0.683, 5.691], [8.577, 7.862, 2.279], [0.478, 7.939, 9.322], [5.891, 5.398, 10.323], [6.292, 5.121, 2.067], [4.075, 3.672, 3.11], [6.014, 7.623, 8.719], [4.763, 10.422, 7.84], [10.36, 5.054, 9.314], [7.278, 2.112, 1.214], [10.822, 7.377, 0.995], [0.317, 3.828, 3.753], [2.339, 8.426, 0.271], [6.127, 2.551, 4.064], [1.119, 7.649, 5.235], [1.914, 10.725, 1.424], [9.369, 9.58, 9.858], [10.167, 9.277, 7.338], [9.634, 5.592, 2.741], [8.718, 5.972, 0.333], [8.396, 3.513, 10.138], [7.076, 4.455, 5.473], [2.146, 2.291, 4.884], [5.983, 2.506, 7.899], [9.787, 3.261, 1.495], [4.085, 6.281, 4.586], [5.429, 8.078, 3.07], [5.64, 8.182, 5.62], [2.437, 9.711, 6.431], [1.839, 5.993, 10.601], [9.378, 1.114, 0.092], [2.56, 1.046, 7.74], [6.279, 7.612, 0.736], [9.961, 0.366, 5.241], [1.041, 9.975, 4.076], [0.163, 1.336, 3.079], [3.185, 10.737, 10.02], [9.228, 3.774, 7.313], [7.23, 9.873, 6.865], [3.105, 4.077, 0.585], [1.098, 3.883, 7.731], [1.998, 2.479, 2.173], [4.546, 9.758, 1.066], [4.613, 1.963, 1.296], [10.346, 5.882, 6.75], [4.303, 3.585, 6.057], [6.99, 10.716, 10.113], [8.651, 3.235, 3.834], [1.891, 5.77, 2.395], [6.938, 9.889, 1.939], [0.753, 10.585, 9.136], [7.873, 5.709, 8.704], [7.701, 9.317, 4.368], [4.132, 6.402, 1.141], [1.514, 1.998, 10.125], [9.549, 10.224, 2.757], [3.575, 3.537, 8.485], [7.682, 1.781, 6.027], [8.224, 7.436, 6.071]], "Si": [[8.661, 2.523, 0.561], [10.555, 4.605, 7.694], [2.929, 9.921, 0.547], [10.649, 9.333, 8.855], [5.715, 6.067, 0.921], [1.21, 2.48, 3.624], [3.539, 10.816, 6.905], [1.105, 7.468, 10.732], [5.718, 8.783, 1.674], [8.846, 5.09, 9.869], [3.485, 2.993, 1.763], [8.574, 0.12, 9.859], [8.222, 9.326, 2.853], [1.92, 9.047, 5.04], [4.903, 3.681, 7.614], [9.768, 4.003, 2.983], [6.234, 6.093, 8.888], [10.573, 10.858, 3.878], [4.621, 7.79, 4.431], [9.461, 6.716, 1.576], [2.01, 0.717, 9.274], [2.738, 5.62, 1.085], [7.202, 8.642, 5.778], [7.45, 2.953, 4.929]]}}, "run_times": ["melt and quench on the learned potential PET-MAD-S 1.6 (with VASP's single points, to correct its pressure), 6 runs (98 to 100 atoms): 4,746 to 7,143 s each on 4 vCPUs (AMD EPYC).", "r²SCAN+rVV10 relaxation in VASP, 6 runs (98 to 100 atoms): 171 to 819 s each on 16 vCPUs (AMD EPYC, Intel Xeon).", "r²SCAN response to a field in VASP, 4 runs (98 to 100 atoms): 760 to 1,241 s each on 16 vCPUs (AMD EPYC).", "r²SCAN response to a field in VASP (again, by damped steps, as the Born charges had missed their sum rule) (100 atoms): 1,289 s on 16 vCPUs (AMD EPYC).", "r²SCAN+rVV10 force constants in VASP, 4 runs (98 to 100 atoms): 394 to 648 s each on 16 vCPUs (AMD EPYC, Intel Xeon).", "r²SCAN+rVV10 elastic constants in VASP, 6 runs (98 to 100 atoms): 573 to 1,010 s each on 16 vCPUs (AMD EPYC, Intel Xeon).", "HSE06 levels in VASP, 4 runs (98 to 100 atoms): 91 to 187 s each on 16 vCPUs (AMD EPYC, Intel Xeon).", "r²SCAN optical spectrum in VASP, 4 runs (98 to 100 atoms): 299 to 657 s each on 16 vCPUs (AMD EPYC, Intel Xeon)."]}